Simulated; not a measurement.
{"formula": "Mg8IrSn2", "space_group": "Immm", "property": "orbital make-up of the electronic states", "method": {"name": "r²SCAN, with Löwdin's projections of the states", "program": "our DFT code", "known_error": "In our tests on 61 crystals, our DFT code and VASP agreed within 0.05 eV on a centre and 1 point on a share nine times in ten, but another choice of orbitals often changes a share by 10 to 60% of itself, and typically moves a centre by 0.1 eV, or by 0.3 for an early metal's d and 0.7 for a metal's p."}, "notes": ["Our DFT code projects the states on free atoms' orbitals, made orthogonal by Löwdin's method, and our own script averages over energy, so counts and shares are approximate.", "A shell's centre is the mean energy of the middle 80% of its filled states, over all its element's atoms, and its marks are the means around their 10% and 90% points. Its count includes its share of the bonds, so a formally empty shell has one too.", "Energies are from the Fermi level, and states are counted down to −12 eV, or −17 for Sn 5s and Sn 5p. A shell may have gaps between its marks, so its centre is a mean and needn't be a level. Weight in a distant band can pull a mark far out, and the centre too.", "Densities of states are of both spins, and are converged to about 5%, except beside narrow peaks and in dips. Those at the Fermi level are averaged over about 0.1 eV, so beside a steep edge they take in its tail.", "These states are calculated without spin–orbit coupling, which would split Ir 5d and Sn 5p."], "caution": "Some of these results are doubtful; see the notes after them.", "structure": {"cell": {"a": 4.711, "b": 6.898, "c": 14.314}, "sites": [["Mg", "4g", 0, 0.2252, 0], ["Mg", "4i", 0, 0, 0.174], ["Mg", "8l", 0, 0.2428, 0.3663], ["Ir", "2b", 0, 0.5, 0.5], ["Sn", "4j", 0.5, 0, 0.3205]], "relaxed_in": "r²SCAN", "starting_structure": "a calculated one from the Alexandria database"}, "values": {"filled_shells": {"Ir 5d": {"electrons_per_atom": 8.8, "centre_eV": -2.42, "lower_mark_eV": -3.4, "upper_mark_eV": -1.5}, "Sn 5s": {"electrons_per_atom": 1.8, "centre_eV": -7.72, "lower_mark_eV": -9.1, "upper_mark_eV": -3.3}, "Sn 5p": {"electrons_per_atom": 4.4, "centre_eV": -2.79, "lower_mark_eV": -5.0, "upper_mark_eV": -0.8}}, "states_at_the_fermi_level_per_eV_per_atom": 0.29, "mean_states_per_eV_per_atom_in_ranges_from_the_fermi_level": {"−1.5 to 0 eV": 0.34, "−0.3 to 0 eV": 0.26, "0 to 0.3 eV": 0.28, "0 to 1.5 eV": 0.31}, "shares_at_the_fermi_level_percent": {"Sn 5p": 29, "Ir 5d": 5, "Sn 5s": 2, "the rest": 64}, "states_at_the_fermi_level_per_eV_per_atom_of_its_element": {"Ir 5d": 0.17, "Sn 5s": 0.035, "Sn 5p": 0.46}}, "ground_state": {"method": "r²SCAN", "program": "our DFT code", "energy_above_hull_meV_per_atom": 52, "magnetic_order": "none"}, "notes_on_the_results": {"notes": ["Within 1.5 eV of the Fermi level the density of states, per eV and atom and averaged over about 0.1 eV, is highest (0.47) at the lower end of that range. Within 1.5 eV of the Fermi level it is lowest (0.23) at +0.40 eV.", "The rest of the states lies in shells that aren't named, such as most elements' outer s, or in no orbital, as between the atoms. At the Fermi level it is so large that the named shells are a poor description. Most metals' empty p shells aren't projected on, so their neighbours' counts and shares take in part of that weight.", "The remaining notes are on the crystal's structure and ground state.", "The crystal's relaxation began in space group C2/m with 11 atoms in the primitive cell, and ended within 0.03 Å of the higher symmetry of space group Immm."]}, "run_times": {"this_property": ["Our DFT code, r²SCAN single point with density of states (11 atoms, 8×8×8 k-mesh, 15×15×15 k-mesh for the density of states): 42 s on 16 vCPUs (AMD EPYC)."]}}